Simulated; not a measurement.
{"formula": "Zr6CoAs2", "space_group": "P-62m", "property": "electric field gradients and quadrupole couplings", "method": {"name": "r²SCAN", "program": "dft", "known_error": "In our tests on 74 crystals, 83 quadrupole couplings of various elements lay typically 10% from the measured ones, and within 25% four times in five, though small ones can be far off."}, "notes": ["The gradients are for atoms at rest. Vzz is the tensor's principal value of largest size. A coupling is the size of eQVzz/h, for the isotope's tabulated quadrupole moment Q (Stone, IAEA, INDC(NDS)-0833, 2021). A site's number counts its element's sites in the structure's order.", "The remaining notes are on the crystal's structure and ground state.", "r²SCAN puts the magnetic metals Cr, Fe and Co too low in energy beside many of their compounds, so one that has been made can seem unstable, most of all where that element is among its competing phases."], "caution": "Some of these results are doubtful; see the notes after them.", "structure": {"cell": {"a": 7.508, "c": 3.568}, "sites": [["Zr", "3f", 0.4137, 0, 0], ["Zr", "3g", 0.7538, 0, 0.5], ["Co", "1a", 0, 0, 0], ["As", "2d", "1/3", "2/3", 0.5]], "relaxed_in": "r²SCAN", "starting_structure": "a calculated one from the Materials Project"}, "values": {"sites": {"Zr1": {"Vzz_1e21_V_per_m2": -4.42, "asymmetry": 0.96, "isotope": "91Zr", "quadrupole_coupling_size_MHz": 18.8, "highest_NQR_line_MHz": 5.01}, "Zr2": {"Vzz_1e21_V_per_m2": -4.37, "asymmetry": 0.02, "isotope": "91Zr", "quadrupole_coupling_size_MHz": 18.6, "highest_NQR_line_MHz": 5.58}, "Co": {"Vzz_1e21_V_per_m2": 8.82, "asymmetry": 0.0, "isotope": "59Co", "quadrupole_coupling_size_MHz": 89.6, "highest_NQR_line_MHz": 19.2}, "As": {"Vzz_1e21_V_per_m2": -1.35, "asymmetry": 0.0, "Vzz_axis": "along c", "isotope": "75As", "quadrupole_coupling_size_MHz": 10.1, "highest_NQR_line_MHz": 5.06}}}, "ground_state": {"method": "r²SCAN", "program": "dft", "energy_above_hull_meV_per_atom": 11, "magnetic_order": "none"}, "notes_on_the_results": {"notes": ["By Löwdin's projections, As's p orbital along the axis of Vzz holds 1.29 electrons, and the two across it 1.29 each on average. These counts move charge from anions to cations, so they compare only between sites with like neighbours, and to about 0.03 electron. So small an imbalance says little about the gradient.", "At Zr1, Zr2 and Co, a coarser mesh of k-points may change the gradient by up to a quarter, or by 0.04 × 10²¹ V/m² where it is small.", "Where the asymmetry is near 1, Vzz's sign and axis say little."]}, "run_times": {"this_property": ["r²SCAN single point with electric field gradients (9 atoms, 2,783 k-points): 14 s on 16 vCPUs (AMD EPYC).", "r²SCAN single point with electric field gradients (9 atoms, 1,458 k-points): 24 s on 4 vCPUs (AMD EPYC).", "r²SCAN single point (9 atoms, 686 k-points): 19 s on 4 vCPUs (AMD EPYC).", "Together these used 6.6 vCPU-minutes."]}}